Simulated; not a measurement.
{"formula": "Li2TcF6", "space_group": "P-31m", "property": "Bader charges", "method": {"name": "r²SCAN, with Bader's analysis of the density", "program": "our DFT code", "known_error": "In our tests on over 100 crystals, our DFT code's and VASP's mean charges of an element differed by 0.01 e in the median, and by about 0.3 e at most, in perchlorates, where our DFT code's match a calculation with all the electrons."}, "notes": ["A Bader charge is not an oxidation state: in a salt it's usually smaller, and in an alloy it also counts how the atoms share the space.", "Our own script averages the atoms' charges, and gives any maximum of the density on a bond between two like atoms of a non-metal or metalloid to those atoms.", "The remaining notes are on the crystal's structure and ground state.", "r²SCAN can choose the wrong magnetic order, or give one to a crystal that really has none."], "caution": "The crystal's structure or ground state is in some doubt; see the notes after the results.", "values": {"mean_charges_e": {"Li": 0.92, "Tc": 2.45, "F": -0.72}, "mean_basin_volumes_Å3": {"Li": 2.9, "Tc": 10.3, "F": 12.9}}, "structure": {"cell": {"a": 4.907, "c": 4.493}, "sites": [["Li", "2c", "1/3", "2/3", 0], ["Tc", "1b", 0, 0, 0.5], ["F", "6k", 0.3233, 0, 0.2485]], "relaxed_in": "r²SCAN", "starting_structure": "a calculated one, made by putting other elements into a structure from the Materials Project or the Crystallography Open Database and relaxing it with the learned potential PET-OMat"}, "ground_state": {"method": "r²SCAN", "program": "our DFT code", "energy_above_hull_meV_per_atom": 0, "magnetic_order": "antiferromagnetic"}, "notes_on_the_results": {"notes": ["The remaining notes are on the crystal's structure and ground state.", "Without a U, the gap in r²SCAN of a compound with moments on an open d shell can be several times too narrow."]}, "run_times": {"this_property": ["Our DFT code, r²SCAN single point with Bader charges (18 atoms, 324 k-points, spin-polarised): 24 s on 16 vCPUs (Intel Xeon)."]}}